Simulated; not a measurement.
{"formula": "Sr3Cr2O7", "space_group": "I4/mmm", "property": "refractive index and optical absorption", "method": {"name": "r²SCAN+U by independent particles, moved to HSE06's gap, without excitons, local fields, phonons or spin–orbit coupling", "program": "dft", "known_error": "We have no test on magnets, and in our tests on 54 other crystals with direct gaps over 1.2 eV, it missed the refractive index measured below the gap by 3% on average."}, "notes": ["Those differ slightly, which adds to the error of any difference between the runs, and can by itself fail a check.", "HSE06 can hold up moments and open a false gap in a compound that is really a metal, as many with one d electron or a mixed valence are.", "The onsets share the error of HSE06's gap. In our tests on 44 magnetic insulators of 3d metals, HSE06 missed the measured gap, mostly an edge of absorption, by 0.7 eV on average, and was usually too wide.", "The remaining notes are on the crystal's structure and ground state.", "r²SCAN+U can choose the wrong magnetic order, or give one to a crystal that really has none."], "caution": "Some of these results are doubtful; see the notes after them.", "structure": {"cell": {"a": 3.854, "c": 19.803}, "sites": [["Sr", "2a", 0, 0, 0], ["Sr", "4e", 0, 0, 0.1817], ["Cr", "4e", 0, 0, 0.4041], ["O", "2b", 0, 0, 0.5], ["O", "4e", 0, 0, 0.3088], ["O", "8g", 0, 0.5, 0.0949]], "relaxed_in": "r²SCAN+U (U = 1 eV on Cr)", "starting_structure": "a calculated one, made by putting other elements into a structure from the Materials Project or the Crystallography Open Database and relaxing it with the learned potential PET-OMat"}, "values": {"refractive_index_at_long_wavelengths": 2.35, "electronic_permittivity": 5.53, "refractive_index_at_589_nm": 2.67, "refractive_index_at_589_nm_by_polarisation": {"across c": 2.34, "along c": 3.24}, "birefringence_at_long_wavelengths": 0.42, "birefringence_at_589_nm": 0.899, "abbe_number": null, "onset_of_direct_absorption_at_1_per_μm_eV": 2.54, "onset_above_band_gap_eV": 0.28, "onset_of_direct_absorption_at_10_per_μm_eV": 2.58, "direct_absorption_at_589_nm_per_μm": 0, "efficiency_of_an_ideal_solar_cell_0.5_μm_thick_by_direct_absorption_percent": 11.7}, "ground_state": {"method": "r²SCAN+U", "program": "dft", "energy_above_hull_meV_per_atom": 14, "magnetic_order": "antiferromagnetic", "kind_of_order_is_decided_in_this_method": false}, "notes_on_the_results": {"notes": ["Every transition is moved up by 1.73 eV, which makes the least direct gap 2.26 eV, as in HSE06. That is also its band gap.", "The transition across r²SCAN+U's least direct gap is forbidden or nearly so: its Kane energy 2|p|²/m is under 0.01 eV. No transition at that point up to 3.0 eV higher has a mean Kane energy of 1 eV.", "Some polarisation reaches 1 per μm at 2.38 eV, and at 2.58 eV all of them do, a spread of 0.20 eV. By axis, it is first reached at 2.58 eV across c and 2.38 eV along c. In between, the strongest absorption falls back to 1.1 per μm, at 2.48 eV.", "Up to 9 eV, the mean ε₂, smoothed, has 5 peaks, of which the lowest in energy and the most prominent are 9.5 at 2.7 eV, 4.1 at 3.7 eV, 6.8 at 5.5 eV and 4.4 at 8.3 eV.", "The mean index rises by 1.2444 from 656 to 486 nm, for an Abbe number of 1.3, which doesn't count, since the crystal absorbs at or near those wavelengths.", "Sunlight (AM1.5G) offers 9.7 mA/cm² above the band gap of 2.25 eV, of which a film 500 nm thick on a mirror, with no reflection at its front, absorbs 6.5. With only the radiative loss of a perfect absorber with that gap, a film's efficiency would be 11.7%. That is as uncertain as the absorption near the edge.", "The shift exceeds the gap that it corrects, so the strength of the absorption near the edge is uncertain. Where that absorption is strong, the index is uncertain too, even at long wavelengths. In a magnet one shift for all transitions is crude, and those within an ion's own shell, which colour many such crystals, are missing.", "The remaining notes are on the crystal's structure and ground state.", "The magnetic order is undecided, since a last start reached a state below the one that is given, and no other orders were tried there.", "Relaxed from bonds that are long and short in turn from ion to ion, which the starting structure's symmetry forbids, the crystal reaches a state with opposed spins that lies 18.5 meV per Cr below the state that is given, with a gap of about 0.5 eV. That shifts atoms by up to 0.05 Å, and the gain includes any tilts or other moves that come with it. So it would distort, and the values are the undistorted crystal's.", "In our tests on oxides of tetravalent or pentavalent Cr, so narrow a gap in r²SCAN with a U was typically a quarter of HSE06's. So it may be several times too narrow, though the only one that we could set against measurement was too wide."]}, "run_times": {"this_property": ["HSE06 single point with band energies (24 atoms, 32 k-points, bands at 6 k-points, spin-polarised): 57 s on 16 vCPUs (AMD EPYC).", "PBEsol+U single point, 6 runs (24 atoms, 15 k-points, spin-polarised): 8 to 29 s each on 4 vCPUs, summing to 1.7 min.", "PBEsol+U search for the lowest filling of the orbitals (24 atoms, 15 k-points, spin-polarised, light settings): 3.6 min on 4 vCPUs (Intel Xeon 6975P-C).", "HSE06 single point with band energies (24 atoms, 32 k-points, bands at 6 k-points, spin-polarised): 8.3 min on 16 vCPUs (Intel Xeon).", "r²SCAN+U single point with independent-particle optics, 2 runs (24 atoms, 128 k-points, spin-polarised): 64 s (1 k-point for the optics, 81 empty bands) and 24 min (117 empty bands) on 16 vCPUs (AMD EPYC).", "Together these used 9.5 vCPU-hours."]}}